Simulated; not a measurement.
{"material": "amorphous La₀.₈Sc₀.₂O₁.₅ on monolayer MoS₂", "family": "amorphous insulators on monolayer channels", "design": {"channel": "MoS2", "host": "La", "guest": "Sc", "share": 0.2, "nitrogen": 0}, "what": "one periodic stack of partly crystallised La₀.₈Sc₀.₂O₁.₅ and monolayer MoS₂, with two interfaces", "formula": "La32Mo12Sc8H8O64S24", "method": "A stack is periodic, with one perfect trigonal prismatic sheet of 12 formula units between the two faces of a film of the insulator. The film was melted and quenched alone by the learned potential PET-MAD, with every mass set to 25 u, and four hydrogens on each face, which extra anions balance (two H₂O in an oxide). Restraints kept it within 21 Å, the anions apart, and each hydrogen on an anion near its face. That potential, with D3's dispersion, laid the sheet on the film and set the stack's height. Then r²SCAN+rVV10 relaxed its atoms for up to about eight steps at Γ, and r²SCAN at one other k-point lined up the sheet and the film's middle by the potentials at their atoms. The insulator's edges are medians over 6 cells of the glass alone, which PET-MAD quenched and r²SCAN relaxed. They are from PBE0 with 1/ε∞ of exact exchange, in one snapshot of PET-MAD's zero-point and 300 K vibrations. The sheet is cut from the 2H crystal, as r²SCAN+rVV10 relaxes that. Its edges are the free sheet's in HSE06, each moved as spin–orbit coupling moves r²SCAN's. The code is our DFT code, but for the crystal, the spin–orbit shifts and the glass's ε∞, which are VASP's.", "check_against_measurements": {"summary": "This method failed its check, against 20 barriers for holes by photoemission on MoS₂ and WS₂ of one or more layers. A change of insulator was 1.31 eV off (root mean square), where 0.5 was allowed and predicting no change gives 1.28. The values were 1.0 eV off, and the worst, one each of TiO₂ and ZnO, 2.5 eV. Three changes of channel on silica were 0.95 eV off, against 0.57. Six conduction edges by internal photoemission were from 0.4 eV too low to 1.4 eV too high. These figures are from before hydrogen was tethered to the anions in the melt. The channel's gap, which the barrier for electrons subtracts, is unchecked, as are the density, the permittivity and the bonds.", "properties": {}}, "caveats": ["The barriers rest on the dipoles of the film's faces, which the potential and the assumed amount of hydrogen set, and the standard errors leave that out. The potential feels no long-range field, and nothing keeps a film unpolarised. So a stack's barriers are for the film's middle, between faces whose own can differ by 2 eV. An insulator that is grown on a sheet may meet it quite differently, and its screening of the sheet's gap isn't included.", "A stack has a gap if r²SCAN gives it over 0.3 eV at its one k-point. The others are averaged in, and the mean is unsound if they are the majority.", "By our own rule, a cell is partly crystallised if its cations' strongest Bragg peak is over half a perfect crystal's. Glassy ones have 0.15 to 0.4 of it, and some lie between.", "The hybrid's gaps of these glasses can miss those of real films by about 2 eV either way. Silica's is 9.9 eV against a measured 8.9 (Afanas'ev and Stesmans, 2000).", "The quick quench leaves defects in some films, such as molecules of water, or silicon with under four anions."], "this_stack": {"electron_barrier_ev": 3.852, "hole_barrier_ev": -0.614, "r2scan_gap_at_one_k_point_ev": 0.608}, "mean_of_all_stacks": {"electron_barrier_ev": 3.79, "hole_barrier_ev": -0.552, "percent_with_a_gap": 93.333}, "partly_crystallised": true, "strongest_bragg_peak_of_the_cations": 0.564, "closest_pair_across_without_hydrogen": {"atoms": "S–O", "angstrom": 2.83}, "hydrogens_on_no_anion": 0, "oxygens_with_two_or_more_hydrogens": 0, "quench_ps": 15.3, "structure_from_learned_potential": {"lattice_angstrom": [[11.0, 0.0, 0.0], [-5.5, 9.526, 0.0], [0.0, 0.0, 23.63]], "sites_fractional": [["Mo", 0.1669, 0.6632, 0.0764], ["S", 0.8337, 0.3294, 0.011], ["S", 0.8352, 0.3298, 0.1424], ["Mo", 0.334, 0.9971, 0.0778], ["S", 0.0005, 0.6639, 0.0113], ["S", 0.0002, 0.6606, 0.1432], ["Mo", 0.1682, 0.1626, 0.0779], ["S", 0.8339, 0.8305, 0.0138], ["S", 0.8321, 0.8271, 0.1442], ["Mo", 0.3361, 0.4961, 0.0756], ["S", 0.9992, 0.1596, 0.0127], ["S", 0.0017, 0.1663, 0.1436], ["Mo", 0.5016, 0.829, 0.0786], ["S", 0.1672, 0.4965, 0.0099], ["S", 0.1693, 0.496, 0.139], ["Mo", 0.499, 0.3292, 0.0766], ["S", 0.1662, 0.9957, 0.012], ["S", 0.1678, 0.9961, 0.1439], ["Mo", 0.6647, 0.662, 0.0772], ["S", 0.3322, 0.3276, 0.0103], ["S", 0.3349, 0.3311, 0.1429], ["Mo", 0.8321, 0.9957, 0.0795], ["S", 0.5013, 0.6649, 0.0108], ["S", 0.4992, 0.6607, 0.1434], ["Mo", 0.6674, 0.1628, 0.0775], ["S", 0.3365, 0.8311, 0.0129], ["S", 0.3335, 0.8288, 0.1432], ["Mo", 0.8335, 0.4958, 0.077], ["S", 0.5003, 0.1623, 0.0116], ["S", 0.5015, 0.1651, 0.1431], ["Mo", 0.0012, 0.8292, 0.0783], ["S", 0.6666, 0.4964, 0.0111], ["S", 0.6652, 0.4955, 0.1418], ["Mo", 0.9996, 0.329, 0.076], ["S", 0.6672, 0.9953, 0.0128], ["S", 0.6657, 0.9971, 0.1448], ["O", 0.6534, 0.1873, 0.3846], ["O", 0.9251, 0.7609, 0.5456], ["O", 0.9104, 0.6404, 0.4429], ["La", 0.046, 0.458, 0.4352], ["La", 0.8064, 0.1607, 0.5275], ["O", 0.5819, 0.0912, 0.58], ["La", 0.2431, 0.283, 0.8405], ["La", 0.1381, 0.8038, 0.4821], ["O", 0.1922, 0.2075, 0.3624], ["La", 0.0866, 0.1209, 0.4532], ["Sc", 0.0541, 0.7153, 0.8514], ["La", 0.3467, 0.5966, 0.7366], ["La", 0.8996, 0.9824, 0.8909], ["O", 0.4176, 0.2136, 0.8766], ["La", 0.3606, 0.2997, 0.6935], ["O", 0.8858, 0.7403, 0.8901], ["La", 0.415, 0.5045, 0.5409], ["O", 0.9248, 0.2047, 0.4372], ["O", 0.6406, 0.9345, 0.4828], ["O", 0.1769, 0.771, 0.2695], ["O", 0.7647, 0.3476, 0.5034], ["La", 0.6424, 0.5481, 0.2816], ["O", 0.8466, 0.0164, 0.6976], ["O", 0.0259, 0.2276, 0.8779], ["O", 0.4487, 0.8196, 0.6981], ["O", 0.6906, 0.6124, 0.3748], ["La", 0.0212, 0.9517, 0.6008], ["O", 0.6534, 0.5326, 0.5152], ["O", 0.9218, 0.733, 0.2966], ["La", 0.1432, 0.5572, 0.6059], ["La", 0.7362, 0.777, 0.4917], ["O", 0.9119, 0.2994, 0.6115], ["O", 0.1273, 0.9028, 0.3804], ["O", 0.3536, 0.705, 0.5461], ["O", 0.9067, 0.782, 0.6844], ["O", 0.647, 0.429, 0.7215], ["La", 0.6537, 0.9446, 0.7629], ["La", 0.6828, 0.2886, 0.6414], ["O", 0.6802, 0.9829, 0.8733], ["O", 0.185, 0.4528, 0.3636], ["La", 0.9479, 0.3762, 0.8518], ["O", 0.2323, 0.689, 0.4213], ["O", 0.4836, 0.6389, 0.4557], ["O", 0.1113, 0.0394, 0.844], ["O", 0.0474, 0.5746, 0.5233], ["O", 0.8145, 0.8764, 0.8053], ["O", 0.1604, 0.6027, 0.8529], ["O", 0.4965, 0.3267, 0.6087], ["La", 0.6866, 0.4191, 0.4241], ["Sc", 0.1216, 0.9233, 0.2973], ["La", 0.0701, 0.2637, 0.2983], ["O", 0.8164, 0.2342, 0.7762], ["O", 0.4408, 0.9689, 0.8124], ["Sc", 0.2857, 0.0124, 0.8385], ["O", 0.1881, 0.0288, 0.5246], ["O", 0.7106, 0.2582, 0.8845], ["O", 0.92, 0.0275, 0.5344], ["O", 0.5673, 0.3398, 0.3265], ["La", 0.6895, 0.6189, 0.6454], ["O", 0.2254, 0.8614, 0.8946], ["La", 0.6546, 0.6244, 0.7995], ["La", 0.524, 0.8624, 0.6041], ["O", 0.6061, 0.6876, 0.7184], ["La", 0.3939, 0.7944, 0.8806], ["O", 0.8994, 0.4591, 0.3513], ["La", 0.9745, 0.6233, 0.715], ["Sc", 0.7395, 0.2951, 0.3098], ["O", 0.1014, 0.5052, 0.7116], ["Sc", 0.9694, 0.5777, 0.2801], ["Sc", 0.4331, 0.7974, 0.4594], ["O", 0.4172, 0.4478, 0.7828], ["La", 0.3792, 0.4263, 0.3925], ["O", 0.874, 0.9138, 0.4105], ["La", 0.3199, 0.676, 0.3252], ["O", 0.3824, 0.9624, 0.4717], ["O", 0.4877, 0.88, 0.373], ["O", 0.1303, 0.8319, 0.7787], ["O", 0.103, 0.4932, 0.2615], ["La", 0.4123, 0.0736, 0.3814], ["La", 0.7323, 0.0216, 0.3821], ["O", 0.4403, 0.2589, 0.4441], ["O", 0.6234, 0.7339, 0.5817], ["La", 0.0173, 0.978, 0.7472], ["O", 0.8912, 0.5492, 0.8096], ["La", 0.326, 0.9468, 0.7078], ["Sc", 0.897, 0.7558, 0.3808], ["O", 0.2276, 0.3648, 0.4814], ["O", 0.2061, 0.0664, 0.6661], ["O", 0.4956, 0.7214, 0.8165], ["O", 0.0324, 0.0334, 0.2654], ["O", 0.8472, 0.526, 0.6229], ["O", 0.4439, 0.5624, 0.3061], ["O", 0.831, 0.1738, 0.3023], ["Sc", 0.8489, 0.5491, 0.5372], ["La", 0.602, 0.2464, 0.7912], ["O", 0.143, 0.2385, 0.7486], ["La", 0.4311, 0.1576, 0.5315], ["O", 0.3328, 0.0534, 0.2827], ["O", 0.324, 0.4829, 0.6411], ["O", 0.354, 0.149, 0.7688], ["O", 0.1721, 0.7573, 0.6479], ["O", 0.5717, 0.1165, 0.7085], ["La", 0.9665, 0.2561, 0.7012], ["O", 0.788, 0.4474, 0.2495], ["H", 0.1247, 0.5044, 0.2214], ["H", 0.225, 0.7967, 0.2334], ["H", 0.9649, 0.9865, 0.2358], ["H", 0.3734, 0.1491, 0.2698], ["H", 0.8601, 0.6916, 0.9257], ["H", 0.6731, 0.2686, 0.9197], ["H", 0.4415, 0.2149, 0.9158], ["H", 0.6858, 0.0715, 0.8834]]}, "structure_after_r2scan": {"lattice_angstrom": [[11.0, 0.0, 0.0], [-5.5, 9.526, 0.0], [0.0, 0.0, 23.63]], "sites_fractional": [["Mo", 0.2291, 0.7042, 0.0766], ["S", 0.8953, 0.3705, 0.0105], ["S", 0.8974, 0.3715, 0.1432], ["Mo", 0.3955, 0.0375, 0.0778], ["S", 0.0622, 0.7043, 0.0109], ["S", 0.0621, 0.7023, 0.1436], ["Mo", 0.2293, 0.2033, 0.0784], ["S", 0.8983, 0.8735, 0.0132], ["S", 0.8941, 0.8675, 0.1433], ["Mo", 0.3973, 0.5377, 0.0763], ["S", 0.063, 0.2022, 0.0118], ["S", 0.0638, 0.2082, 0.144], ["Mo", 0.5637, 0.8713, 0.0779], ["S", 0.2305, 0.5383, 0.0096], ["S", 0.2314, 0.5376, 0.1411], ["Mo", 0.562, 0.3701, 0.0777], ["S", 0.2291, 0.0371, 0.0114], ["S", 0.2293, 0.0366, 0.1442], ["Mo", 0.7285, 0.7037, 0.076], ["S", 0.3948, 0.3687, 0.0111], ["S", 0.3966, 0.372, 0.1439], ["Mo", 0.8965, 0.0386, 0.0794], ["S", 0.5628, 0.7058, 0.01], ["S", 0.5632, 0.7031, 0.1432], ["Mo", 0.7301, 0.2047, 0.078], ["S", 0.3975, 0.8723, 0.0118], ["S", 0.3953, 0.8699, 0.1436], ["Mo", 0.8959, 0.5371, 0.0771], ["S", 0.5626, 0.2036, 0.012], ["S", 0.5628, 0.2044, 0.1444], ["Mo", 0.0637, 0.8704, 0.0777], ["S", 0.7279, 0.5351, 0.0109], ["S", 0.729, 0.5387, 0.1424], ["Mo", 0.0629, 0.3713, 0.0759], ["S", 0.7313, 0.0386, 0.0123], ["S", 0.7288, 0.0378, 0.1448], ["O", 0.6395, 0.1799, 0.3788], ["O", 0.8618, 0.7306, 0.5609], ["O", 0.873, 0.6468, 0.4515], ["La", 0.0257, 0.435, 0.4352], ["La", 0.7761, 0.1371, 0.5234], ["O", 0.5597, 0.0828, 0.5776], ["La", 0.2275, 0.2666, 0.8378], ["La", 0.1204, 0.7939, 0.4794], ["O", 0.1508, 0.1622, 0.348], ["La", 0.0585, 0.0934, 0.4516], ["Sc", 0.0384, 0.6993, 0.8618], ["La", 0.3264, 0.5889, 0.7275], ["La", 0.8804, 0.9702, 0.8913], ["O", 0.408, 0.2059, 0.8811], ["La", 0.3429, 0.2714, 0.693], ["O", 0.8913, 0.7367, 0.908], ["La", 0.3823, 0.4809, 0.5414], ["O", 0.9013, 0.1839, 0.4342], ["O", 0.6065, 0.9059, 0.4873], ["O", 0.1779, 0.7937, 0.2896], ["O", 0.7694, 0.3435, 0.4933], ["La", 0.6273, 0.5453, 0.2793], ["O", 0.849, 0.0011, 0.6927], ["O", 0.004, 0.2101, 0.8764], ["O", 0.4573, 0.8321, 0.6947], ["O", 0.6655, 0.596, 0.3721], ["La", 0.9898, 0.9418, 0.6039], ["O", 0.6167, 0.4949, 0.5116], ["O", 0.9066, 0.7486, 0.2972], ["La", 0.0964, 0.5237, 0.6014], ["La", 0.7063, 0.7525, 0.4914], ["O", 0.8929, 0.2738, 0.6058], ["O", 0.0965, 0.9018, 0.3922], ["O", 0.3144, 0.6723, 0.5406], ["O", 0.8956, 0.7608, 0.6883], ["O", 0.658, 0.438, 0.7235], ["La", 0.6469, 0.9288, 0.7588], ["La", 0.67, 0.2718, 0.6434], ["O", 0.6527, 0.9577, 0.8782], ["O", 0.1604, 0.4269, 0.3602], ["La", 0.9461, 0.366, 0.8348], ["O", 0.209, 0.6744, 0.4164], ["O", 0.4504, 0.6103, 0.4506], ["O", 0.092, 0.0195, 0.8524], ["O", 0.0245, 0.5688, 0.519], ["O", 0.7941, 0.8549, 0.8064], ["O", 0.1362, 0.585, 0.8656], ["O", 0.4832, 0.3229, 0.6089], ["La", 0.6624, 0.4041, 0.4219], ["Sc", 0.1079, 0.9745, 0.3112], ["La", 0.0558, 0.2657, 0.2879], ["O", 0.7766, 0.2033, 0.7581], ["O", 0.4243, 0.9613, 0.8119], ["Sc", 0.2675, 0.9989, 0.8455], ["O", 0.1631, 0.0097, 0.5279], ["O", 0.7117, 0.2393, 0.8795], ["O", 0.893, 0.0054, 0.5298], ["O", 0.557, 0.3329, 0.3176], ["La", 0.6825, 0.6054, 0.6398], ["O", 0.221, 0.8528, 0.9035], ["La", 0.6321, 0.6024, 0.7902], ["La", 0.484, 0.8404, 0.5965], ["O", 0.5852, 0.6715, 0.7108], ["La", 0.3833, 0.7818, 0.8776], ["O", 0.8861, 0.4703, 0.3532], ["La", 0.948, 0.5959, 0.7224], ["Sc", 0.7339, 0.3044, 0.3064], ["O", 0.0646, 0.4637, 0.7396], ["Sc", 0.9671, 0.6015, 0.2858], ["Sc", 0.4085, 0.7726, 0.4576], ["O", 0.3951, 0.4312, 0.7761], ["La", 0.3552, 0.4029, 0.3899], ["O", 0.8387, 0.8982, 0.4074], ["La", 0.3008, 0.6598, 0.3265], ["O", 0.3649, 0.9457, 0.4724], ["O", 0.4754, 0.8654, 0.3726], ["O", 0.1139, 0.8116, 0.7878], ["O", 0.0928, 0.5099, 0.2587], ["La", 0.3985, 0.0437, 0.38], ["La", 0.7214, 0.0176, 0.3754], ["O", 0.4124, 0.2308, 0.4375], ["O", 0.5746, 0.6976, 0.5795], ["La", 0.0059, 0.9562, 0.7517], ["O", 0.8705, 0.5386, 0.8191], ["La", 0.3021, 0.9232, 0.7144], ["Sc", 0.8717, 0.7471, 0.3813], ["O", 0.2013, 0.3389, 0.4759], ["O", 0.1847, 0.0388, 0.6669], ["O", 0.4683, 0.7046, 0.8092], ["O", 0.0008, 0.0296, 0.2542], ["O", 0.8458, 0.5046, 0.6204], ["O", 0.4162, 0.5363, 0.301], ["O", 0.8221, 0.1803, 0.2961], ["Sc", 0.8251, 0.5337, 0.5337], ["La", 0.5792, 0.2311, 0.7929], ["O", 0.1187, 0.2088, 0.7511], ["La", 0.4072, 0.1482, 0.5307], ["O", 0.3132, 0.0685, 0.2844], ["O", 0.2603, 0.4378, 0.641], ["O", 0.3178, 0.1326, 0.7774], ["O", 0.1693, 0.706, 0.662], ["O", 0.5094, 0.1292, 0.705], ["La", 0.9663, 0.2395, 0.6947], ["O", 0.7963, 0.4633, 0.2473], ["H", 0.1226, 0.5357, 0.2201], ["H", 0.2338, 0.8499, 0.2579], ["H", 0.9165, 0.9465, 0.2419], ["H", 0.3763, 0.1699, 0.2838], ["H", 0.8085, 0.6479, 0.9162], ["H", 0.6796, 0.267, 0.9124], ["H", 0.4366, 0.2126, 0.9201], ["H", 0.666, 0.0518, 0.8848]]}, "definitions": "The barrier for holes is the channel's valence edge less the insulator's, and that for electrons is the insulator's conduction edge less the channel's. By our own rule, the glass's valence edge passes over one filled level for every 20 anions, which in oxides usually puts it 0.2 to 0.7 eV under the highest, and with nitrogen can put it further. Its conduction edge passes over up to as many empty levels that are spread over fewer than ten atoms.", "run_times": ["r²SCAN and HSE06 on the channel in our DFT code, 2 runs (3 to 12 atoms): 8 to 30 s each on 16 vCPUs (AMD EPYC, Intel Xeon).", "melt, quench and vibrations of the glass with PET-MAD, 6 runs (100 atoms): 1,864 to 2,225 s each on 4 vCPUs (AMD EPYC).", "r²SCAN relaxation of the glass in our DFT code, 6 runs (100 atoms): 293 to 573 s each on 16 vCPUs (AMD EPYC, Intel Xeon).", "levels of the glass in our DFT code, once with HSE06 and twice with dielectric-dependent PBE0, 6 runs (100 atoms): 297 to 589 s each on 16 vCPUs (AMD EPYC, Intel Xeon).", "melt and quench of the film with PET-MAD, 16 runs (112 atoms): 805 to 1,923 s each on 4 vCPUs (AMD EPYC, Intel Xeon).", "relaxation of the sheet on the film with PET-MAD and D3, 16 runs (148 atoms): 328 to 541 s each on 4 vCPUs (AMD EPYC).", "r²SCAN+rVV10 relaxation of the stack in our DFT code, 15 runs (148 atoms): 87 to 281 s each on 16 vCPUs (AMD EPYC, Intel Xeon).", "r²SCAN+rVV10 relaxation of the stack in our DFT code, with no result as it stopped with an error, 2 runs: 368 to 501 s each on 16 vCPUs (AMD EPYC, Intel Xeon)."]}